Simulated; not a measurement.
{"property": "core-level binding energies and their shifts (XPS)", "surface": "fluorinated monoclinic HfO₂(001), with 7.6 bridging F per nm²", "species": "SiMe3(NHSiMe3) (hexamethyldisilazane), adsorbed whole. 1 of its C is bonded to 1 Hf of the surface.", "structure_from": "r²SCAN+rVV10 in our DFT code relaxed it, after a search with a learned potential. It's the lowest structure found in which the adsorbate stays whole, and its reactions, which may lead lower, weren't searched for. In that functional it lies at -1.09 eV from the clean slab and the free adsorbate.", "series": ["Core levels after adsorption of trimethylsilyl compounds, Me3SiX, on fluorinated monoclinic HfO₂(001), with 7.6 bridging F per nm², changing the group X", "Core levels after adsorption of SiMe3(NHSiMe3) on monoclinic HfO₂(001), changing how the surface is ended"], "slab": "The slab was cut from the bulk crystal, with 4 trilayers, of which the lowest is held. Water was split on it, at places that were sought with the learned potential PET-MAD and ranked in r²SCAN+rVV10, and each OH was then replaced by F. Its back has the same ending, which is held too. Here its cell has 16 F, 56 O, 32 Hf, 2 Si, 6 C, 19 H and N in all, on 1.06 nm², which makes 0.95 of the added species per nm². A form in which half of the F have changed places with O is lower by about 0.01 eV for each F. The clean face is metastable, as a rearranged form of a slab of 104 atoms lies about 0.2 eV lower in r²SCAN+rVV10.", "definition": "A binding energy is the energy that takes one electron out of that atom's core shell, with the other electrons relaxed and the nuclei held, as in the main line of an X-ray photoelectron spectrum (XPS). It counts from the clean face's vacuum level, with the substrate's own lines held where they are on the clean face, as spectra are aligned in practice. A measured spectrum counts from the sample's Fermi level, and so lies several eV lower, so it's the distances between the lines here, the substrate's included, that compare with one. A shift is this line less the other, so that a positive one is a higher binding energy. Its initial-state part is the change in the depth of the shell's Kohn–Sham level without a hole, and its final-state part is the rest, which is negative where the hole is better screened. Satellites, multiplets and vibrations are left out.", "method": "Plane-wave PAW DFT in VASP 6.6.1, in r²SCAN, HSE06 and PBEsol, all on that one structure, with a cutoff of 450 eV, real-space projectors, Gaussian smearing of 0.05 eV, the Γ point, and the Coulomb kernel cut off across the vacuum. The PAW files are F, O, Hf_sv_GW, Si_GW, C, H and N_GW. Each energy is the difference of two self-consistent total energies, with and without the hole (ΔSCF). The hole is spherical and has no spin, and the rest of the core is frozen. The runs have no spin. The electron leaves the slab. Our own classical correction turns the thin slab, with a hole in every cell, into a thick solid with one hole. It treats the hole as a charge in a layered dielectric (after Komsa and Pasquarello, Phys. Rev. Lett. 110, 095505, 2013), whose permittivity is the slab's own answer to a field in r²SCAN. With a hole the bands' fillings are held, with few or no empty bands, so VASP's warnings of too few bands and of their order are expected. The energy is minimised until a step gains under 3 meV, or for at most 16 steps (twice, if those still gain over 30), in PBEsol from the ground state's orbitals, and then in each other functional from the last one's. That aims at the state which grows out of the ground state, though where the hole pulls an empty level down, electrons can drift into it. Charges are Bader's, from critic2, and count the hole's own. They're only a rough guide to a shift, since a hole makes its atom's basin swell, and the border between two atoms of one element moves easily. So a species' gain of Bader electrons overstates what the hole draws from the slab, most of all where its atom is bonded to the surface. A bond here is a distance within about 0.4 Å of the sum of two covalent radii.", "scale": "The calculation gives only differences, so each functional is made to match one measured line of each element, which no shift depends on: Si 2p3/2 at 107.1 eV in SiH4 gas (our estimate from the 107.3 eV that Ozaki et al., 2016 give for Si 2p, which we take for the doublet's centre); C 1s at 290.84 eV in CH4 gas (as given by Wang and Chong, 2025); N 1s at 405.52 eV in NH3 gas (as given by Jana and Herbert, 2023); Hf 4f7/2 at 14.2 eV from the Fermi level in hafnium (as given by the X-Ray Data Booklet), with HSE06 made to match r²SCAN on HfCl4 gas instead; O 1s at 539.9 eV in H2O gas (as given by Ozaki et al., 2016). ", "known_errors": "Our lab check was on OH, water and small molecules on oxides, half of them on TiO₂. r²SCAN missed 14 measured shifts between two lines of one element in one sample by 0.30 eV on average, or 11% of their mean size (HSE06 by 0.31 eV and PBEsol by 0.29 eV), and by 1.1 at most, and had the right sign in 14 of the 14 of 0.2 eV or more. It missed 4 distances between lines of unlike elements by 0.34 eV on average, or 0.16% (HSE06 by 0.26 eV and PBEsol by 0.53 eV), and by 0.5 at most. That met our own marks. It had no case like this one, with such a species on this sort of substrate, so these values' errors may be larger. A transition metal's own line in a compound is less sure: r²SCAN missed 6 measured shifts of Ti, Cr, Fe and Co between gases by 0.45 eV on average, or 18% (HSE06 by 0.30 eV). The scale of Hf is set in a metallic crystal, and carries over to other materials less well. On such scales r²SCAN's binding energies of gases were off from measurements by -0.1 to +0.1 eV for Sn, -1.2 to -0.3 eV for Ti, -1.1 to -0.3 eV for Cr, +0.3 to +0.4 eV for Fe and +0.2 to +0.9 eV for Co (at most 0.3%), and no other element was tested. A distance between such a line and another element's has that error too, and shifts between like compounds should be surer. On the molecules by which we chose the PAW files, r²SCAN's shifts differed on average from those of all-electron PySCF, whose whole core relaxes, by 0.18 eV for Si (7%; 6 molecules; 0.11 eV in the final-state part alone), 0.05 eV for C (1%; 10 molecules; 0.03 eV in the final-state part alone), 0.04 eV for N (1%; 8 molecules; 0.02 eV in the final-state part alone), 0.04 eV for Hf (2%; 3 molecules; 0.25 eV in the final-state part alone) and 0.03 eV for O (2%; 8 molecules; 0.05 eV in the final-state part alone). In tests on a few insulators and semiconductors, a line moved by 0.03 eV on average and 0.16 at most with the holes twice as far apart, at the same coverage (21 holes, in PBEsol); by 0.03 eV on average and 0.10 at most with a thicker slab (9 holes, in PBEsol); by 0.01 eV on average and 0.08 at most with a finer k-mesh (15 holes, in PBEsol); by 0.03 eV on average and 0.13 at most with a cutoff of 600 eV and exact projectors (9 holes, in r²SCAN). Between our thin slabs of one compound, the distance of the substrate's own lines from each other varies by up to about 0.4 eV (0.7 in SrTiO₃). No shift of a surface species from a free molecule was checked against measurements, and such a one also has the error of the face's vacuum level. The lines are for this coverage, and include the field of the species in the other cells. In three PBEsol tests outside metals, a quarter of the coverage moved a line by 0.14 to 0.37 eV, or 14 to 27% of the species' change to the vacuum level. A line also depends on its structure: bonds 0.02 Å shorter moved one molecule's Hf 4f by 0.22 eV.", "substrate": {"about": "Its own lines are of a hole on one atom near the clean slab's middle, which is only 5 Å under its outermost atoms, moved by their initial-state shifts to the mean of that element's atoms there.", "binding_energy_eV": {"Hf 4f7/2": {"r²SCAN": 22.56, "HSE06": 22.59, "PBEsol": 22.15}, "O 1s": {"r²SCAN": 536.44, "HSE06": 536.48, "PBEsol": 536.52}}, "standard_deviation_of_those_atoms'_levels_in_r²SCAN_eV": {"Hf": 0.04, "O": 0.17}, "electronic_permittivity_in_the_slab's_middle_in_r²SCAN": 4.3, "change_of_the_vacuum_level_from_the_clean_face's_in_r²SCAN_eV": -0.75}, "lines": [{"line": "Si 2p3/2", "atom": "Si1", "which_is": "Si in SiMe3(NHSiMe3), bonded to N and 3 C", "atoms_like_it_with_itself": 2, "bond_lengths_ang": {"N": [1.73], "C": [1.86, 1.87, 1.89]}, "height_over_the_clean_face's_outermost_heavy_atom_ang": 3.0, "binding_energy_eV": {"r²SCAN": 105.99, "HSE06": 106.02, "PBEsol": 105.94}, "shifts": [{"from": "free SiMe3(NHSiMe3)'s Si bonded to N and 3 C", "eV": {"r²SCAN": 0.1, "HSE06": 0.11, "PBEsol": 0.05}, "initial-state_part_in_r²SCAN_eV": 1.01, "final-state_part_in_r²SCAN_eV": -0.91}], "in_r²SCAN": {"bader_charge_without_and_with_the_hole_e": [2.88, 2.15], "species'_gain_of_bader_electrons_with_the_hole": 0.09, "range_of_the_like_atoms'_initial-state_shifts_from_this_one_eV": [0.0, 0.06], "correction_for_the_hole's_images_already_included_eV": 3.69}}, {"line": "C 1s", "atom": "C2", "which_is": "C in SiMe3(NHSiMe3), bonded to 3 H and Si, and to Hf of the surface", "atoms_like_it_with_itself": 1, "bond_lengths_ang": {"H": [1.09, 1.09, 1.1], "Si": [1.89], "surface Hf": [2.85]}, "height_over_the_clean_face's_outermost_heavy_atom_ang": 1.5, "binding_energy_eV": {"r²SCAN": 289.56, "HSE06": 289.61, "PBEsol": 289.55}, "shifts": [{"from": "free SiMe3(NHSiMe3)'s C bonded to 3 H and Si", "eV": {"r²SCAN": -0.03, "HSE06": 0.0, "PBEsol": -0.09}, "initial-state_part_in_r²SCAN_eV": 1.25, "final-state_part_in_r²SCAN_eV": -1.28}], "in_r²SCAN": {"bader_charge_without_and_with_the_hole_e": [-0.75, -1.45], "species'_gain_of_bader_electrons_with_the_hole": 0.11, "correction_for_the_hole's_images_already_included_eV": 3.51}}, {"line": "N 1s", "atom": "N3", "which_is": "N in SiMe3(NHSiMe3), bonded to H and 2 Si", "atoms_like_it_with_itself": 1, "bond_lengths_ang": {"H": [1.02], "Si": [1.73, 1.73]}, "height_over_the_clean_face's_outermost_heavy_atom_ang": 2.7, "binding_energy_eV": {"r²SCAN": 403.15, "HSE06": 403.16, "PBEsol": 403.19}, "shifts": [{"from": "free SiMe3(NHSiMe3)'s N bonded to H and 2 Si", "eV": {"r²SCAN": 0.04, "HSE06": 0.04, "PBEsol": -0.01}, "initial-state_part_in_r²SCAN_eV": 0.93, "final-state_part_in_r²SCAN_eV": -0.89}], "in_r²SCAN": {"bader_charge_without_and_with_the_hole_e": [-1.98, -1.54], "species'_gain_of_bader_electrons_with_the_hole": 0.09, "correction_for_the_hole's_images_already_included_eV": 3.66}}, {"line": "C 1s", "atom": "C4", "which_is": "C in SiMe3(NHSiMe3), bonded to 3 H and Si", "atoms_like_it_with_itself": 5, "bond_lengths_ang": {"H": [1.09, 1.09, 1.09], "Si": [1.86]}, "height_over_the_clean_face's_outermost_heavy_atom_ang": 3.5, "binding_energy_eV": {"r²SCAN": 289.71, "HSE06": 289.74, "PBEsol": 289.72}, "shifts": [{"from": "free SiMe3(NHSiMe3)'s C bonded to 3 H and Si", "eV": {"r²SCAN": 0.12, "HSE06": 0.13, "PBEsol": 0.08}, "initial-state_part_in_r²SCAN_eV": 0.87, "final-state_part_in_r²SCAN_eV": -0.75}], "in_r²SCAN": {"bader_charge_without_and_with_the_hole_e": [-0.73, -1.37], "species'_gain_of_bader_electrons_with_the_hole": 0.07, "range_of_the_like_atoms'_initial-state_shifts_from_this_one_eV": [-0.13, 0.32], "correction_for_the_hole's_images_already_included_eV": 3.77}}, {"line": "Hf 4f7/2", "atom": "Hf5", "which_is": "surface Hf bonded to 4 O and 2 F, and to C of the species", "atoms_like_it_with_itself": 1, "bond_lengths_ang": {"O": [1.93, 2.04, 2.11, 2.21], "F": [2.1, 2.15], "species C": [2.85]}, "height_over_the_clean_face's_outermost_heavy_atom_ang": -1.1, "doubt": "Its energy was slow to settle, probably as electrons drifted into a level that the hole pulls down. So every functional's value may include some or all of that transfer, and a measured line may be split, or lie higher. ", "binding_energy_eV": {"r²SCAN": 22.69, "HSE06": 22.75, "PBEsol": 22.25}, "shifts": [{"from": "the substrate's own line", "eV": {"r²SCAN": 0.13, "HSE06": 0.16, "PBEsol": 0.11}, "initial-state_part_in_r²SCAN_eV": -0.05, "final-state_part_in_r²SCAN_eV": 0.18}], "in_r²SCAN": {"bader_charge_without_and_with_the_hole_e": [2.64, 2.78], "correction_for_the_hole's_images_already_included_eV": 3.19}}], "agreement_of_the_functionals": {"shifts_whose_sign_they_agree_on": 1, "shifts_whose_sign_they_disagree_on": 0, "other_shifts_within_0.1_eV_of_zero_in_one_or_more": 4, "their_mean_span": "0.06 eV, where the shifts are nearly zero"}, "clean_face's_top_atoms'_binding_energies_in_r²SCAN_eV": ["Hf bonded to 4 O and 2 F, 1.1 Å deep: 22.73", "Hf bonded to 5 O and 2 F, 1.4 Å deep: 22.87"], "structure": {"about": "In Å, with z along the outward normal. The atoms with lines are numbered, and the rest of the species and the slab's nearest atoms follow.", "cell_ang": [[10.179, 0.0, 0.0], [0.0, 10.368, 0.0], [0.0, 0.0, 26.0]], "atoms": ["Si1 0.00 0.00 0.00", "C2 -1.02 -4.08 -1.54", "N3 0.14 -1.70 -0.30", "C4 -2.58 -2.51 0.53", "Hf5 -2.14 -4.81 -4.06", "C 1.72 0.71 0.08", "H 2.32 0.36 -0.76", "H 1.71 1.80 0.04", "H 2.22 0.41 1.01", "C -0.97 0.84 -1.39", "H -0.31 0.81 -2.26", "H -1.23 1.88 -1.18", "H -1.90 0.28 -1.52", "C -0.92 0.34 1.59", "H -0.55 -0.27 2.42", "H -1.99 0.16 1.50", "H -0.79 1.39 1.86", "Si -0.87 -3.06 0.04", "C -0.14 -4.16 1.36", "H -1.42 -3.34 -2.25", "H -1.72 -4.90 -1.38", "H -0.05 -4.45 -1.87", "H 0.85 -4.52 1.07", "H -0.03 -3.63 2.31", "H -0.77 -5.04 1.54", "H -3.25 -3.37 0.53", "H -2.99 -1.79 -0.19", "H -2.61 -2.06 1.52", "H 0.98 -1.93 -0.82", "O -3.51 -3.72 -3.24", "O -0.78 -3.46 -4.75", "F -3.11 -6.33 -2.97", "O -2.68 -6.32 -5.44", "F -0.49 -6.13 -3.66", "O -3.13 -3.79 -5.75", "F -0.49 -0.96 -3.68", "O 1.75 1.52 -3.22", "F -3.11 -1.16 -2.98", "O 1.77 -3.65 -3.21", "F 1.95 -1.09 -3.00", "Hf -2.14 0.37 -4.07", "O -3.47 1.48 -3.22", "O -0.78 1.72 -4.74", "F 1.96 4.09 -3.01", "Hf 0.91 2.86 -4.40", "Hf -4.20 -2.31 -4.40", "Hf 0.91 -2.34 -4.40", "Hf -4.19 -7.50 -4.39", "Hf -1.56 -2.70 -6.66", "Hf 2.96 0.36 -4.15", "Hf -3.78 -5.32 -7.09"]}, "run_times": ["the ground state of a slab in VASP, in PBEsol and then r²SCAN and then HSE06, with its answer to a field (132 atoms): 2,559 s on 16 vCPUs (AMD EPYC).", "a core hole of a slab in VASP, in PBEsol and then r²SCAN and then HSE06, 5 runs (132 atoms): 1,540 to 2,203 s each on 16 vCPUs (AMD EPYC, Intel Xeon)."]}